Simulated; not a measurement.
{"formula": "Sr5(PO4)3Cl", "space_group": "P6_3/m", "property": "surface energy and band edges", "of": {"face": "(1 1 -2 0)", "terminations": ["half a plane of Sr4Cl2, with O at 0.27 Å beneath it as cut", "half a plane of Sr4Cl2, with O at 0.27 Å beneath it as cut"]}, "method": {"name": "r²SCAN on a slab", "program": "dft"}, "notes": ["The cut leaves half of one plane on each side, and a face that ends in a whole plane can have very different values.", "The cut breaks 19.5 Sr–O (2.58 to 2.89 Å), 4.9 Sr–Cl (3.09 Å) and 1.6 P–O (1.55 Å) bonds per nm², for the two new faces together.", "The slab's two sides end in the same planes, but their atoms may lie differently, so its energy and stress are their means, and any pair of numbers has one for each.", "The slab is bare and stoichiometric. A learned potential (PET-OMat) chose its cut and starting positions, from which r²SCAN relaxed it, with its middle held.", "The remaining notes are on the crystal's structure and ground state.", "The gap in r²SCAN is typically 20 to 30% too narrow, by our tests."], "caution": "Some of these results are doubtful; see the notes after them.", "values": {"mean_surface_energy_J_per_m2": null, "ionisation_energy_eV": null, "electron_affinity_eV": null}, "structure": {"cell": {"a": 9.898, "c": 7.191}, "sites": [["Sr", "4f", "1/3", "2/3", 0.0012], ["Sr", "6h", 0.008, 0.2572, 0.25], ["P", "6h", 0.4073, 0.3721, 0.25], ["O", "6h", 0.1435, 0.6622, 0.25], ["O", "6h", 0.533, 0.1209, 0.25], ["O", "12i", 0.0894, 0.3561, 0.5763], ["Cl", "2b", 0, 0, 0]], "relaxed_in": "r²SCAN", "starting_structure": "a measured one from the Crystallography Open Database", "slab": {"atoms": 210, "thickness_A": 24.7, "surface_cell": {"a": 7.19, "b": 17.14, "gamma": 90.0}}}, "ground_state": {"method": "r²SCAN", "program": "dft", "energy_above_hull_meV_per_atom": 0, "magnetic_order": "none"}, "notes_on_the_results": {"notes": ["More than 3.5 Å below the face, neighbouring atoms move 0.7 Å against each other as the slab relaxes, so it may no longer be a piece of this crystal. So its figures are unreliable, and none is given as a value."], "on_the_method": {"known_error": "None applies, since it gives no value."}}, "run_times": {"this_property": ["The learned potential PET-OMat, first guess at the structure, which DFT may not use (42 atoms): 8 s on 4 vCPUs (Intel Xeon).", "The learned potential PET-OMat, screening and relaxations of candidate slabs, 7 runs: from 11 s (at most 128 atoms) to 18 min (at most 200 atoms, 6 faces) on 16 vCPUs, summing to 49 min.", "r²SCAN relaxation in a fixed cell, 6 runs (cell with vacuum): from 57 s (84 atoms, 6 k-points, 6 steps) to 3.5 min (210 atoms, 3 k-points, 7 steps) on 16 vCPUs, summing to 13 min.", "r²SCAN single point, 18 runs: from 16 s (84 atoms, 4 k-points, cell with vacuum) to 12 min (210 atoms, 32 k-points, cell with vacuum) on 16 vCPUs, summing to 45 min.", "r²SCAN single point, 4 runs (42 atoms): from 18 s (3×3×3 k-mesh) to 39 s (30 k-points) on 4 vCPUs (AMD EPYC), summing to 1.8 min.", "r²SCAN single point with band energies, 3 runs (cell with vacuum): from 2.0 min (126 atoms, 9 k-points, bands at 14 k-points) to 8.4 min (210 atoms, 6 k-points, bands at 17 k-points) on 16 vCPUs, summing to 18 min.", "r²SCAN single point with band energies, 2 runs (42 atoms, bands at 1 k-point): 13 s (12 k-points) and 18 s (3×3×3 k-mesh) on 4 vCPUs (AMD EPYC).", "HSE06 single point, 2 runs: 26 s (42 atoms, 12 k-points) and 2.0 min (84 atoms, 4 k-points, cell with vacuum) on 16 vCPUs (Intel Xeon).", "Together these used 34 vCPU-hours.", "These runs were for 5 cuts of its faces together."]}}